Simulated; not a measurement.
{"formula": "Rh6IrCu", "space_group": "C2/m", "property": "orbital make-up of the electronic states", "method": {"name": "r²SCAN, with Löwdin's projections of the states", "program": "our DFT code", "known_error": "In our tests on 61 crystals, our DFT code and VASP agreed within 0.05 eV on a centre and 1 point on a share nine times in ten, but another choice of orbitals often changes a share by 10 to 60% of itself, and typically moves a centre by 0.1 eV, or by 0.3 for an early metal's d and 0.7 for a metal's p."}, "notes": ["Our DFT code projects the states on free atoms' orbitals, made orthogonal by Löwdin's method, and our own script averages over energy, so counts and shares are approximate.", "A shell's centre is the mean energy of the middle 80% of its filled states, over all its element's atoms, and its marks are the means around their 10% and 90% points. Its count includes its share of the bonds, so a formally empty shell has one too.", "Energies are from the Fermi level, and states are counted down to −12 eV. A shell may have gaps between its marks, so its centre is a mean and needn't be a level. Weight in a distant band can pull a mark far out, and the centre too.", "Densities of states are of both spins, and are converged to about 5%, except beside narrow peaks and in dips. Those at the Fermi level are averaged over about 0.1 eV, so beside a steep edge they take in its tail.", "The rest of the states lies in shells that aren't named, such as most elements' outer s, or in no orbital, as between the atoms. Most metals' empty p shells aren't projected on, so their neighbours' counts and shares take in part of that weight.", "These states are calculated without spin–orbit coupling, which would split Ir 5d."], "values": {"filled_shells": {"Rh 4d": {"electrons_per_atom": 8.2, "centre_eV": -3.08, "lower_mark_eV": -5.6, "upper_mark_eV": -0.7}, "Ir 5d": {"electrons_per_atom": 7.8, "centre_eV": -3.72, "lower_mark_eV": -6.0, "upper_mark_eV": -0.8}, "Cu 3d": {"electrons_per_atom": 9.7, "centre_eV": -2.68, "lower_mark_eV": -4.3, "upper_mark_eV": -1.2}}, "states_at_the_fermi_level_per_eV_per_atom": 1.02, "mean_states_per_eV_per_atom_in_ranges_from_the_fermi_level": {"−1.5 to 0 eV": 1.27, "−0.3 to 0 eV": 1.08, "0 to 0.3 eV": 1.18, "0 to 1.5 eV": 0.93}, "shares_at_the_fermi_level_percent": {"Rh 4d": 76, "Ir 5d": 14, "Cu 3d": 5, "the rest": 6}, "states_at_the_fermi_level_per_eV_per_atom_of_its_element": {"Rh 4d": 1.03, "Ir 5d": 1.12, "Cu 3d": 0.38}}, "structure": {"cell": {"a": 8.446, "b": 3.788, "c": 7.594, "beta": 116.75}, "sites": [["Rh", "4i", 0.2465, 0, 0.8716], ["Rh", "4i", 0.2522, 0, 0.3781], ["Rh", "4i", 0.4984, 0, 0.7527], ["Ir", "2a", 0, 0, 0], ["Cu", "2c", 0, 0, 0.5]], "relaxed_in": "r²SCAN", "starting_structure": "a calculated one from the Alexandria database"}, "ground_state": {"method": "r²SCAN", "program": "our DFT code", "energy_above_hull_meV_per_atom": 20, "magnetic_order": "none"}, "notes_on_the_results": {"notes": ["Within 1.5 eV of the Fermi level the density of states, per eV and atom and averaged over about 0.1 eV, is highest (1.52) at −1.10 eV. Within 1.5 eV of the Fermi level it is lowest (0.25) at the upper end of that range."]}, "run_times": {"this_property": ["Our DFT code, r²SCAN single point with density of states (8 atoms, 11×11×11 k-mesh, 20×20×20 k-mesh for the density of states): 76 s on 16 vCPUs (AMD EPYC)."]}}